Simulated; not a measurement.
{"formula": "BaAg2SnS4", "space_group": "I222", "property": "relaxed structure and ground state", "method": {"name": "optB88-vdW", "program": "VASP 6.6.1", "in_general": "The crystal is relaxed with density functional theory in VASP, a plane-wave PAW code, using optB88-vdW, a nonlocal van der Waals functional, with spin. DFT starts from a learned potential's guess (PET-MAD or PET-OMat) where that lies near the starting structure, and from the starting structure too where the guess goes far. A few collinear magnetic orders are tried wherever a moment survives, and the relaxation keeps the starting symmetry unless such an order lowers it. All this is at 0 K, for perfectly ordered crystals, without zero-point energy, spin–orbit coupling or a Hubbard U. VASP gives the energies, forces and stresses, and our own optimiser moves the atoms and the cell, with the stress corrected for the finite cutoff."}, "structure": {"cell": {"a": 6.886, "b": 7.255, "c": 8.133}, "sites": [["Ag", "4i", 0, 0, 0.3127], ["Ba", "2b", 0.5, 0, 0], ["Sn", "2d", 0, 0.5, 0], ["S", "8k", 0.2044, 0.3065, 0.1726]], "relaxed_in": "optB88-vdW", "starting_structure": "a measured one from the Crystallography Open Database", "before_relaxation": {"space_group": "I222", "cell": {"a": 6.854, "b": 7.127, "c": 8.117}, "sites": [["Ag", "4i", 0, 0, 0.2959], ["Ba", "2b", 0.5, 0, 0], ["Sn", "2d", 0, 0.5, 0], ["S", "8k", 0.2016, 0.3057, 0.1681]]}}, "values": {"volume_Å3_per_atom": 25.39, "density_g_per_cm3": 4.9, "formation_energy_eV_per_atom": -0.855, "band_gap_eV": 0.29, "least_direct_gap_eV": 0.85, "magnetic_order": "none"}, "measured": ["Measured at an unlisted temperature: a = 6.854 Å, b = 7.127 Å and c = 8.117 Å (Teske and Vetter, Zeitschrift für anorganische und allgemeine Chemie 427, 200, 1976; COD 1509717). The relaxed volume is 2.5% larger. In the measured cell, the relaxed fractional coordinates put every atom within 0.14 Å of its measured place."], "notes_on_the_results": {"notes": ["Relaxed BaAg₂SnS₄: space group I222, 8 atoms in the primitive cell, 25.39 Å³ per atom, 4.90 g/cm³", "Neighbours: Ag has 4 S (2 at 2.48 and 2 at 2.87 Å, the nearest two 174° apart) and 1 Ag at 3.05 Å [AgS₄, with angles of 89, 93, 133 and 174°]. Ba has 8 S (4 at 3.32 and 4 at 3.33 Å) [BaS₈ triangular dodecahedron]. Sn has 4 S at 2.43 Å [SnS₄ tetrahedron]. S has 1 Sn at 2.43 Å, 2 Ag at 2.48 and 2.87 Å and 2 Ba at 3.32 and 3.33 Å. The shortest Ag–Sn distance is 3.76 Å and Ag–Ba 3.93 Å.", "DFT ends in this structure both from the starting structure and from a learned potential's guess.", "Formation energy: −0.855 eV per atom, from fcc Ag (space group Fm-3m), bcc Ba (space group Im-3m), grey Sn (space group Fd-3m) and orthorhombic S₈ (space group Fddd).", "Magnetism: no moments survive from a start with parallel spins.", "Band gap (optB88-vdW): 0.29 eV, indirect, from the zone-boundary point k = (0, 0, 1) to Γ. The least direct gap is 0.85 eV, at the zone-boundary point k = (0, 0, 1). Here k is in the reciprocal axes of the conventional cell."]}, "run_times": {"this_calculation": ["VASP, optB88-vdW single point, 5 runs (8 atoms): from 34 s (3×3×3 k-mesh, spin-polarised, light settings) to 83 s (128 k-points) on 16 vCPUs, summing to 4.7 min.", "The learned potential PET-OMat, finite-difference Hessian to precondition DFT's relaxation, 2 runs (8 atoms): 12 s each on 4 vCPUs (Intel Xeon).", "VASP, optB88-vdW relaxation, 2 runs (8 atoms): 2.5 min (4×4×4 k-mesh, 3 steps) and 3.6 min (3×3×3 k-mesh, 6 steps) on 16 vCPUs (AMD EPYC).", "VASP, optB88-vdW single point with band energies (8 atoms, 108 k-points, bands at 110 k-points): 2.2 min on 16 vCPUs (Intel Xeon).", "Together these used 3.5 vCPU-hours."]}}